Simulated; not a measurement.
{"formula": "CsEu(SO4)2", "space_group": "P-3", "property": "relaxed structure and formation energy", "method": {"name": "r²SCAN", "program": "dft", "known_error": "On oxides and halides in our tests, it missed measured formation enthalpies by 0.07 eV per atom and volumes by 1% on average. Its competing phases and elements may have used any of our builds. Put on one zero, their energies agreed within 0.13 meV per atom in nine of ten, but about one magnetic run in fifty ended in another state."}, "notes": ["The hull is built from a list of measured and predicted phases of these elements, in the same method. Most of those were relaxed by a learned potential and then loosely by DFT, which in a few left the potential's cell as it was.", "A label such as O1 counts that element's sites, in the structure's order.", "Our list of phases has no other structure of this formula, so none was compared.", "r²SCAN puts Eu's filled 4f levels too high, which narrows the gap of a compound of divalent Eu or closes it, and its volume can be 5% too small. It also binds trivalent Eu too weakly, by about 0.6 eV for each Eu atom beyond its usual error, in our test against measurement.", "Beside the open 4f shell of trivalent Ce, Eu or Yb, the gap in r²SCAN usually opens at the 4f levels, and was 4 to 8 times too narrow in our tests on five oxides.", "r²SCAN can choose the wrong magnetic order, or give one to a crystal that really has none."], "caution": "Some of these results are doubtful; see the notes after them.", "structure": {"cell": {"a": 5.382, "c": 8.744}, "sites": [["Cs", "1a", 0, 0, 0], ["Eu", "1b", 0, 0, 0.5], ["S", "2d", "1/3", "2/3", 0.2803], ["O", "2d", "1/3", "2/3", 0.1144], ["O", "6g", 0.1115, 0.3821, 0.3401]], "relaxed_in": "r²SCAN", "before_relaxation": {"source": "a guess, made by putting other elements into another crystal's structure, and relaxing or resizing it with learned potentials", "space_group": "P-3", "cell": {"a": 5.514, "c": 8.917}, "sites": [["Cs", "1a", 0, 0, 0], ["Eu", "1b", 0, 0, 0.5], ["S", "2d", "1/3", "2/3", 0.2854], ["O", "2d", "1/3", "2/3", 0.1234], ["O", "6g", 0.1459, 0.3807, 0.3444]]}}, "values": {"formation_energy_eV_per_atom": -2.106, "energy_above_hull_meV_per_atom": 0, "cohesive_energy_eV_per_atom": 4.73, "band_gap_eV": 0.56, "gap_is_direct": false, "least_direct_gap_eV": 0.65, "density_g_per_cm3": 3.61, "volume_Å3_per_atom": 18.28, "magnetic_order": "ferromagnetic", "kind_of_order_is_decided_in_this_method": false, "net_moment_μB_per_formula_unit": 6.0, "dimensions_of_bonding": 3, "is_polar": false, "nearest_neighbours_Å": {"S–O": 1.45, "Eu–O": 2.3, "Cs–O": 3.26}, "neighbours": {"Cs": "12 O (6 at 3.26 and 6 at 3.49 Å)", "Eu": "6 O at 2.30 Å [EuO₆ octahedron]", "S": "4 O (1 at 1.45 and 3 at 1.49 Å)", "O1": "1 S at 1.45 Å and 3 Cs at 3.26 Å", "O2": "1 S at 1.49 Å, 1 Eu at 2.30 Å and 1 Cs at 3.49 Å"}, "lowest_mixture_of_other_formulas": [{"formula": "Eu2(SO4)3", "space_group": "C2/c", "share_of_atoms": 0.708, "formation_energy_eV_per_atom": -2.111, "structure_is_by_analogy": true}, {"formula": "Cs2SO4", "space_group": "Pnma", "share_of_atoms": 0.292, "formation_energy_eV_per_atom": -2.043, "structure_is_from": "the Materials Project"}], "energy_above_that_mixture_meV_per_atom": -15}, "notes_on_the_results": {"notes": ["DFT reaches this structure both by itself and after a learned potential has taken the relaxation's first steps. No distortion of lower symmetry was looked for, except any that an order of spins or orbitals brings, so the crystal may be unstable against one.", "The lowest orders that were compared lie within 1 meV per magnetic atom of each other, so in this method the crystal would order only below about 10 K, if at all, unless other pairs of spins couple more strongly.", "Through its 6 O, Eu shares corners with 6 S. Through its 4 O, S shares corners with 3 Eu. That count leaves out Cs.", "The formation energy is relative to bcc Cs, distorted bcc Eu (antiferromagnetic in r²SCAN), orthorhombic S₈ and O₂ molecules.", "Its Eu has a moment of about 6 μB, which marks it as trivalent, or nearly so. The real trivalent ion has no moment in its ground state, since its orbital moment, which is left out here, cancels its spin. r²SCAN also puts its one empty majority-spin 4f level at or just above the Fermi level, which closes any real gap or makes it far too narrow.", "The magnetic order is undecided, since the lowest states are too close to rank with confidence.", "The band gap is indirect, from L to A. Both edges of the gap belong to the majority spin. The least direct gap within one spin lies at Γ."]}, "run_times": {"relaxation_and_ground_state": ["The learned potential PET-OMat, first guess at the structure, which DFT may not use (12 atoms): 12 s on 4 vCPUs (Intel Xeon).", "r²SCAN single point, 4 runs (12 atoms, spin-polarised): from 9 s (48 k-points) to 16 s (150 k-points, light settings) on 4 vCPUs, summing to 50 s.", "r²SCAN single point, 6 runs (spin-polarised): from 7 s (12 atoms, 192 k-points) to 20 s (24 atoms, 96 k-points) on 16 vCPUs (Intel Xeon), summing to 88 s.", "r²SCAN relaxation, 2 runs (12 atoms, spin-polarised): 15 s (48 k-points, 6 steps) and 16 s (96 k-points, 7 steps) on 16 vCPUs (Intel Xeon).", "r²SCAN single point with band energies, 2 runs (12 atoms, 192 k-points, spin-polarised): 9 s (bands at 18 k-points) and 24 s (bands at 104 k-points) on 16 vCPUs (Intel Xeon).", "Together these used 45 vCPU-minutes."]}}